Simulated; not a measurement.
{"formula": "Cu3NiO(PO4)2", "space_group": "P2_1/c", "property": "electronic permittivity and Born charges", "method": {"name": "HSE06 perturbation theory, with the ions held, on the structure from r²SCAN+U (U = 2.4 eV on Ni), in its magnetic order", "program": "dft", "known_error": "In our tests of HSE06 on 15 magnetic insulators, beside four in which it gave no value or didn't finish, the electronic permittivity was typically 6% from the measured one, and no crystal's mean error was much over 10%, except in two compounds of Eu, whose values were 20 and 51% too high."}, "notes": ["The indices and the reflectance, at normal incidence, hold well below the gap and above the vibrations, and the polarisability is by Clausius and Mossotti's relation. A single permittivity is a mean over directions, and the single index and the reflectance follow from the mean electronic permittivity. The principal indices are listed lowest first, and the birefringence is their spread.", "Tensors have x along a and y in the plane of a and b, and a Born tensor is that of the atom at its site's listed position, with a row for each direction of the field. An element's sites are numbered in the structure's order.", "The structure's stability wasn't tested in HSE06.", "The remaining notes are on the crystal's structure and ground state.", "r²SCAN binds monovalent Cu in oxides too weakly against divalent Cu and the metal, by about 0.1 eV for each Cu atom in our test against measurement. So it makes Cu₂O unstable against CuO and Cu, though the real one is stable.", "r²SCAN+U can choose the wrong magnetic order, or give one to a crystal that really has none."], "caution": "Some of these results are doubtful; see the notes after them.", "structure": {"cell": {"a": 8.204, "b": 9.85, "c": 9.764, "beta": 126.4}, "sites": [["Cu", "4e", 0.0761, 0.0495, 0.4006], ["Cu", "4e", 0.2592, 0.1883, 0.2515], ["Cu", "4e", 0.4211, 0.6077, 0.876], ["Ni", "4e", 0.2684, 0.6456, 0.5018], ["P", "4e", 0.0323, 0.1573, 0.8638], ["P", "4e", 0.389, 0.5981, 0.2474], ["O", "4e", 0.0033, 0.7527, 0.2841], ["O", "4e", 0.1076, 0.0181, 0.8519], ["O", "4e", 0.1642, 0.5617, 0.1089], ["O", "4e", 0.1664, 0.636, 0.6548], ["O", "4e", 0.1792, 0.2354, 0.0291], ["O", "4e", 0.3201, 0.0618, 0.4212], ["O", "4e", 0.4146, 0.6784, 0.3943], ["O", "4e", 0.4499, 0.6911, 0.1551], ["O", "4e", 0.486, 0.5307, 0.6958]], "relaxed_in": "r²SCAN+U (U = 2.4 eV on Ni)", "starting_structure": "a calculated one from the Materials Project"}, "values": {"electronic_permittivity": 3.52, "refractive_index": 1.88, "principal_refractive_indices": [1.843, 1.868, 1.918], "birefringence": 0.075, "reflectance_below_the_gap": 0.093, "electronic_polarisability_Å3_per_formula_unit": 17.3, "electronic_permittivity_tensor": [[3.65, 0, 0.06], [0, 3.4, 0], [0.06, 0, 3.51]], "born_charges_e": [{"site": "Cu1", "mean": 2.27, "tensor": [[2.66, 0.09, -0.04], [0.14, 2.06, 0.07], [-0.01, -0.07, 2.08]]}, {"site": "Cu2", "mean": 2.07, "tensor": [[2.42, -0.1, 0.02], [-0.06, 1.55, -0.47], [-0.2, -0.42, 2.24]]}, {"site": "Cu3", "mean": 2.17, "tensor": [[1.91, 0, 0.21], [-0.06, 2.33, -0.23], [0.28, -0.34, 2.26]]}, {"site": "Ni", "mean": 2.34, "tensor": [[2.15, 0.16, -0.05], [0.1, 2.28, 0.02], [-0.1, -0.04, 2.6]]}, {"site": "P1", "mean": 3.7, "tensor": [[3.7, 0.26, -0.33], [0.13, 4.03, -0.12], [0.22, 0.72, 3.37]]}, {"site": "P2", "mean": 3.84, "tensor": [[4.08, -0.18, 0.03], [-0.14, 3.78, 0.52], [0.23, 0.18, 3.65]]}, {"site": "O1", "mean": -1.87, "tensor": [[-1.79, -0.5, 0.23], [-0.49, -1.95, 0.63], [0.12, 0.43, -1.86]]}, {"site": "O2", "mean": -1.81, "tensor": [[-1.27, 0.49, -0.02], [0.54, -2.53, -0.11], [-0.03, -0.19, -1.63]]}, {"site": "O3", "mean": -1.93, "tensor": [[-2.47, -0.19, -0.62], [-0.18, -1.34, -0.56], [-0.51, -0.49, -1.98]]}, {"site": "O4", "mean": -1.8, "tensor": [[-2.63, 0.2, -0.14], [0.24, -1.17, 0.12], [-0.29, 0.21, -1.6]]}, {"site": "O5", "mean": -1.82, "tensor": [[-1.15, -0.17, 0.05], [-0.15, -1.64, 0], [-0.04, -0.44, -2.68]]}, {"site": "O6", "mean": -1.66, "tensor": [[-1.9, 0.06, -0.19], [0.03, -1.53, 0.16], [-0.17, 0.08, -1.54]]}, {"site": "O7", "mean": -1.85, "tensor": [[-1.74, 0.29, 0.63], [0.2, -2.0, -0.61], [0.52, -0.56, -1.81]]}, {"site": "O8", "mean": -1.82, "tensor": [[-2.26, -0.32, 0.26], [-0.16, -1.7, 0.44], [0.12, 0.39, -1.51]]}, {"site": "O9", "mean": -1.82, "tensor": [[-1.71, 0.74, -0.06], [0.59, -2.17, 0.33], [-0.14, 0.47, -1.58]]}]}, "ground_state": {"method": "r²SCAN+U", "program": "dft", "energy_above_hull_meV_per_atom": 5, "magnetic_order": "antiferromagnetic"}, "notes_on_the_results": {"notes": ["Where the gap without exact exchange is narrow or closed, as it is here, HSE06's electronic permittivity can be far off.", "The remaining notes are on the crystal's structure and ground state.", "The crystal has moments on Cu, which has no U, and in our tests on such compounds the gap in r²SCAN+U was typically a third of HSE06's."]}, "run_times": {"this_property": ["HSE06 single point (60 atoms, 16 k-points, spin-polarised): 5.4 min on 16 vCPUs (Intel Xeon).", "HSE06 DFPT permittivity and Born charges with their ground state (60 atoms, 16 k-points, further k-points of its own for the field's response, spin-polarised): 55 min on 32 vCPUs (Intel Xeon).", "Together these used 31 vCPU-hours."]}}